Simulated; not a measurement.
{"formula": "Ti5Co6Ni", "space_group": "Immm", "property": "Bader charges", "method": {"name": "r²SCAN, with Bader's analysis of the density", "program": "our DFT code", "known_error": "In our tests on over 100 crystals, our DFT code's and VASP's mean charges of an element differed by 0.01 e in the median, and by about 0.3 e at most, in perchlorates, where our DFT code's match a calculation with all the electrons."}, "notes": ["Sites are numbered by element in the order of the structure's list, and are given only where an element's atoms differ by 0.05 e or more.", "A Bader charge is not an oxidation state: in a salt it's usually smaller, and in an alloy it also counts how the atoms share the space.", "Our own script averages the atoms' charges, and gives any maximum of the density on a bond between two like atoms of a non-metal or metalloid to those atoms.", "Electrons between the atoms, as in an electride, count as an atom's unless the density has a maximum there.", "The remaining notes are on the crystal's structure and ground state.", "r²SCAN puts the magnetic metals Cr, Fe and Co too low in energy beside many of their compounds, so one that has been made can seem unstable, most of all where that element is among its competing phases.", "r²SCAN can give a metal moments that are too large, or that the real one lacks, and can choose the wrong order."], "structure": {"cell": {"a": 4.141, "b": 5.94, "c": 12.487}, "sites": [["Ti", "2a", 0, 0, 0], ["Ti", "4i", 0, 0, 0.3454], ["Ti", "4j", 0.5, 0, 0.1703], ["Co", "4h", 0, 0.2647, 0.5], ["Co", "8l", 0, 0.2474, 0.1687], ["Ni", "2d", 0.5, 0, 0.5]], "relaxed_in": "r²SCAN", "starting_structure": "a calculated one from the Alexandria database"}, "values": {"mean_charges_e": {"Ti": 1.34, "Co": -1.06, "Ni": -0.35}, "charges_of_unlike_sites_e": {"Co1": -0.95, "Co2": -1.12}, "mean_basin_volumes_Å3": {"Ti": 9.6, "Co": 15.4, "Ni": 13.3}}, "ground_state": {"method": "r²SCAN", "program": "our DFT code", "energy_above_hull_meV_per_atom": 56, "magnetic_order": "ferromagnetic"}, "run_times": {"this_property": ["Our DFT code, r²SCAN single point with Bader charges (12 atoms, 560 k-points, spin-polarised): 64 s on 16 vCPUs (AMD EPYC)."]}}